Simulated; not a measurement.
{"formula": "Rb2BiAuCl6", "space_group": "P1", "property": "Mössbauer parameters", "of": {"nucleus": "197Au"}, "method": {"name": "r²SCAN+rVV10", "program": "dft", "known_error": "Those of linear gold(I) were 11 to 38% too small, and those of square-planar gold(III) up to 1.9 mm/s off, most of all where the measured one is near zero."}, "notes": ["Spin–orbit coupling is left out, which can move the gradients at and beside Bi and Au. In our tests it moved some heavy elements' by next to nothing, and Bi's in Bi₂Se₃ by over half.", "The remaining notes are on the crystal's structure and ground state.", "Without spin–orbit coupling, the gap in r²SCAN+rVV10 of a compound of Pb, Bi or Po can be far wider than the real one, as it is in PbTe and Bi₂Te₃.", "With spin–orbit coupling a gap in r²SCAN+rVV10 is usually too narrow, so it needn't be nearer the real one than the gap without."], "caution": "The crystal's structure or ground state is in some doubt; see the notes after the results.", "structure": {"cell": {"a": 7.637, "b": 7.332, "c": 7.673, "alpha": 59.51, "beta": 62.54, "gamma": 90.7}, "sites": [["Rb", "1a", 0, 0, 0], ["Rb", "1a", 0.4728, 0.4467, 0.0072], ["Bi", "1a", 0.7657, 0.2302, 0.4763], ["Au", "1a", 0.2338, 0.5631, 0.4491], ["Cl", "1a", 0.0167, 0.017, 0.5555], ["Cl", "1a", 0.0485, 0.4705, -0.0011], ["Cl", "1a", 0.4563, 0.0332, 0.9417], ["Cl", "1a", 0.5689, 0.5654, 0.3269], ["Cl", "1a", 0.5684, -0.0366, 0.4549], ["Cl", "1a", 0.9053, 0.5609, 0.5358]], "relaxed_in": "r²SCAN+rVV10", "starting_structure": "a calculated one from the Alexandria database"}, "values": {"sites": {"Au": {"isomer_shift_mm_per_s": null, "quadrupole_splitting_mm_per_s": -3.98, "Vzz_1e21_V_per_m2": -37.4, "asymmetry": 0.15, "Vzz_axis": "towards a neighbouring Cl"}}}, "ground_state": {"method": "r²SCAN+rVV10", "program": "dft", "energy_above_hull_meV_per_atom": 74, "magnetic_order": "none"}, "notes_on_the_results": {"notes": ["The parameters are for atoms at rest. Velocities are for the γ ray of 77.3 keV. The splitting has the sign of eQVzz, for the ground level's tabulated quadrupole moment Q of +547 mb (Stone, IAEA, INDC(NDS)-0833, 2021).", "At Au the isomer shift comes out as 0.00 mm/s.", "By Löwdin's projections in the DFT code, Au's d orbitals hold 9.71 electrons, and dxy + dx²−y² − (dxz + dyz)/2 − dz² is +0.26, with z along the axis of Vzz. These counts move charge from anions to cations, so they compare only between sites with like neighbours, and to about 0.03 electron. A positive imbalance makes Vzz more positive, but uneven p orbitals, which aren't counted, often outweigh it.", "The isomer shift is against a source in Pt, from the density at the nucleus by a straight line that is fitted to the measured shifts of 12 sites. It misses those by nearly a fifth of their range, so the shift isn't given as a value.", "The remaining notes are on the crystal's structure and ground state.", "The crystal's relaxation moved far from the starting structure."]}, "run_times": {"this_property": ["r²SCAN+rVV10 single point with electric field gradients (10 atoms, 5×5×5 k-mesh): 37 s on 4 vCPUs (Intel Xeon).", "r²SCAN+rVV10 single point (10 atoms, 5×5×5 k-mesh): 29 s on 16 vCPUs (Intel Xeon).", "Together these used 10 vCPU-minutes."]}}